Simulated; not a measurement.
{"formula": "CuCo3(PO4)4", "space_group": "Pm", "property": "surface energy and band edges", "of": {"face": "(0 1 0)", "terminations": ["2 O, with Co2P2O4 at 1.18 Å, 2 O at 2.36 Å and 2 O at 2.88 Å beneath it as cut", "O, with O at 0.08 Å and CuCoP2O4 at 1.26 Å beneath it as cut"]}, "method": {"name": "r²SCAN on a slab, with HSE06 for the band edges that are marked so", "program": "dft", "known_error": "Magnets with a gap are untested, and on ten faces of other crystals ionisation energies were on average 0.8 eV too low in r²SCAN and 0.4 eV off in HSE06, and up to 1.7 and 1.1 too low."}, "notes": ["The slab was started in the crystal's magnetic order, and no other was tried at the face.", "The moments are sizes, for each element's outermost atoms, however deep those lie. Each is within a sphere whose radius is about 0.4 of its atom's shortest bond, so a change in that bond at the face changes the value by that alone.", "The cut breaks 6.4 Co–O (1.91 to 2.08 Å) and 2.1 Cu–O (1.87 Å) bonds per nm², for the two new faces together.", "The slab's two sides differ, so its energy and stress are their means, and any pair of numbers is in the order of the terminations.", "The slab's atoms weren't shaken in DFT, so any distortion that orders the orbitals at the face may have been missed. In our tests with a U on six faces whose ions have a choice of orbitals, shaking lowered two surface energies, by 12 and 23%.", "The slab is bare and stoichiometric. A learned potential (PET-OMat) chose its cut and starting positions, from which r²SCAN relaxed it, with its middle held. A reconstruction may have been missed.", "The remaining notes are on the crystal's structure and ground state.", "r²SCAN binds monovalent Cu in oxides too weakly against divalent Cu and the metal, by about 0.1 eV for each Cu atom in our test against measurement. So it makes Cu₂O unstable against CuO and Cu, though the real one is stable.", "r²SCAN can choose the wrong magnetic order, or give one to a crystal that really has none."], "caution": "Some of these results are doubtful; see the notes after them.", "values": {"mean_surface_energy_J_per_m2": 0.35, "ionisation_energy_eV": [8.04, 8.32], "electron_affinity_eV": [7.64, 7.92], "ionisation_energy_hse06_eV": [9.5, 9.5], "electron_affinity_hse06_eV": [7.8, 7.8], "mean_tensile_surface_stress_averaged_over_directions_N_per_m": 0.7, "outer_atoms_move_out_from_slab_middle_A": [{"O": {"least": -0.04, "greatest": 0.09}}, {"O": -0.34}], "moment_within_spheres_of_topmost_atoms_μB": [{"Co": 2.83}, {"Co": 2.83}], "their_moment_within_spheres_in_the_crystal_μB": [{"Co": 2.89}, {"Co": 2.95}]}, "structure": {"cell": {"a": 4.781, "b": 5.829, "c": 9.772, "beta": 93.13}, "sites": [["Cu", "1a", -0.0228, 0, 0.0073], ["Co", "1a", 0.2949, 0, 0.529], ["Co", "1b", 0.4158, 0.5, 0.0946], ["Co", "1b", 0.8149, 0.5, 0.5815], ["P", "1a", 0.4561, 0, 0.2102], ["P", "1a", 0.7631, 0, 0.7081], ["P", "1b", 0.2499, 0.5, 0.4028], ["P", "1b", 0.9313, 0.5, 0.9064], ["O", "1a", 0.0751, 0, 0.6889], ["O", "1a", 0.1359, 0, 0.1797], ["O", "1a", 0.5049, 0, 0.3654], ["O", "1a", 0.7198, 0, 0.8631], ["O", "1b", 0.1765, 0.5, 0.2512], ["O", "1b", 0.5684, 0.5, 0.4299], ["O", "1b", 0.6229, 0.5, 0.9257], ["O", "1b", 0.9915, 0.5, 0.7531], ["O", "2c", 0.0986, 0.3012, 0.98], ["O", "2c", 0.1115, 0.2943, 0.4779], ["O", "2c", 0.5867, 0.2138, 0.145], ["O", "2c", 0.6028, 0.2038, 0.6376]], "relaxed_in": "r²SCAN", "starting_structure": "a calculated one from the Alexandria database", "slab": {"atoms": 144, "thickness_A": 17.5, "surface_cell": {"a": 9.56, "b": 10.64, "gamma": 66.5}}}, "ground_state": {"method": "r²SCAN", "program": "dft", "energy_above_hull_meV_per_atom": 57, "magnetic_order": "antiferromagnetic"}, "notes_on_the_results": {"notes": ["The surface stress isn't converged with thickness: a thinner slab gives 0.5 N/m.", "In r²SCAN+U (U = 2.3 eV on Co) the crystal has a gap of 0.45 eV. Here it's relaxed and cut without the U, which our slabs keep only for closed shells, or for magnets with a clear gap. The slab's d or f electrons may still have settled in other orbitals than the crystal's, which isn't checked directly.", "The remaining notes are on the crystal's structure and ground state.", "The crystal's relaxation moved far from the starting structure.", "In its magnetic order, a distortion shifts atoms by up to 0.02 Å, which is averaged out in the structure that is given.", "Without a U, the gap in r²SCAN of a compound with moments on an open d shell can be several times too narrow."]}, "run_times": {"this_property": ["The learned potential PET-OMat, first guess at the structure, which DFT may not use (48 atoms): 13 s on 4 vCPUs (Intel Xeon).", "The learned potential PET-OMat, screening and relaxations of candidate slabs, 4 runs: from 8 s (at most 96 atoms) to 16 min (at most 200 atoms, 9 faces) on 16 vCPUs, summing to 27 min.", "r²SCAN single point, 10 runs (spin-polarised): from 75 s (48 atoms, 54 k-points) to 20 min (144 atoms, 30 k-points, cell with vacuum) on 16 vCPUs, summing to 73 min.", "r²SCAN single point, 2 runs (240 atoms, 30 k-points, spin-polarised, cell with vacuum): 40 to 51 min each on 32 vCPUs (Intel Xeon).", "r²SCAN relaxation in a fixed cell, 4 runs (spin-polarised, cell with vacuum): from 6.3 min (144 atoms, 6 k-points, 7 steps) to 11 min (144 atoms, 16 k-points, 6 steps) on 16 vCPUs, summing to 33 min.", "r²SCAN relaxation in a fixed cell (240 atoms, 16 k-points, spin-polarised, cell with vacuum, 16 steps): 71 min on 32 vCPUs (Intel Xeon).", "r²SCAN single point with band energies, 3 runs (spin-polarised): from 30 s (48 atoms, 18 k-points, bands at 1 k-point) to 10 min (144 atoms, 9 k-points, bands at 14 k-points, cell with vacuum) on 16 vCPUs (AMD EPYC), summing to 12 min.", "HSE06 single point with band energies (48 atoms, 18 k-points, bands at 4 k-points, spin-polarised): 3.4 min on 32 vCPUs (Intel Xeon).", "HSE06 single point (96 atoms, 4 k-points, spin-polarised, cell with vacuum): 8.2 min on 16 vCPUs (AMD EPYC).", "HSE06 single point, with its SCF unconverged, 2 runs (144 atoms, 4 k-points, spin-polarised, cell with vacuum): 1.8 h each on 32 vCPUs (Intel Xeon).", "Together these used 244 vCPU-hours.", "These runs were for 2 cuts of its faces together."]}}